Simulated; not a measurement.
{"formula": "Rb2S", "space_group": "Pnma", "property": "large polarons", "method": {"name": "r²SCAN+rVV10, by Fröhlich's model and Feynman's solution of it, from the band masses, the Born charges and the vibrations at Γ, with the response to a field in r²SCAN", "program": "dft", "known_error": "In our tests on six simple semiconductors and halides, the electrons' coupling lay within 20% of the value that follows from measurements in five (listed by Devreese, arXiv:cond-mat/0004497) and was half of it in CuCl (whose measured phonon we took from memory), and holes, edges of d or f bands and compounds of Pb, Bi or Po weren't tested."}, "notes": ["Masses are in electron masses, at the polar phonons' energy from each band edge, and α is the Fröhlich coupling. The model leaves out short-range forces, which can trap a carrier whatever its α.", "Here k is in the reciprocal vectors of the cell that is given.", "The remaining notes are on the crystal's structure and ground state.", "The gap in r²SCAN+rVV10 is typically 20 to 30% too narrow, by our tests."], "values": {"electron_frohlich_coupling": 2.4, "electron_polaron_binding_meV": 58, "electron_polaron_mass_m_e": 0.5, "hole_frohlich_coupling": 6.1, "hole_polaron_binding_meV": null, "hole_polaron_mass_m_e": null, "mean_longitudinal_polar_phonon_meV": 23}, "structure": {"cell": {"a": 8.141, "b": 5.066, "c": 9.916}, "sites": [["Rb", "4c", 0.0254, 0.25, 0.1759], ["Rb", "4c", 0.1501, 0.25, 0.5743], ["S", "4c", 0.2473, 0.25, 0.889]], "relaxed_in": "r²SCAN+rVV10", "starting_structure": "a calculated one from the Materials Project"}, "ground_state": {"method": "r²SCAN+rVV10", "program": "dft", "energy_above_hull_meV_per_atom": 0, "magnetic_order": "none"}, "notes_on_the_results": {"notes": ["ε∞ is 3.32 and ε₀ is 7.95, and 1/ε∞ − 1/ε₀, as a mean over directions, is 0.175. The longitudinal polar modes that screen most lie between 17 and 28 meV.", "Electrons, at Γ: the conductivity mass is 0.31, and α uses ⟨√m⟩² = 0.31. Summed over the polar modes, α is 2.40, and with a mean phonon of 23 meV the length √(ħ/2mω) is 22.8 Å. The polaron is bound by 58.1 meV, and its mass is 0.50.", "Holes, at Γ: the conductivity mass is 1.8, and α uses ⟨√m⟩² = 2.0. Summed over the polar modes, α is 6.10, and with a mean phonon of 23 meV the length √(ħ/2mω) is 9.0 Å. The polaron is bound by 160 meV, and its mass is 26. With the band's anisotropy, the coupling is taken to add to the polaron's mass as α = 6.99 would in a round band. By direction and band, the masses run from about 0.94 to 3.9 or more, so one mass stands for them only roughly. The polaron's binding and mass count as no value, since so strongly coupled a carrier may well trap itself and hop, which a large polaron's model doesn't describe. Another valley at a point near k = (0, 0.44, 0), 0.11 eV further from the gap, is left out."]}, "run_times": {"this_property": ["r²SCAN+rVV10 finite-difference Γ-point phonons with their ground state (12 atoms, 54 k-points): 43 s on 16 vCPUs (AMD EPYC).", "r²SCAN DFPT permittivity and Born charges with their ground state (12 atoms, 54 k-points, further k-points of its own for the field's response): 78 s on 4 vCPUs (AMD EPYC).", "r²SCAN+rVV10 single point with band energies (12 atoms, 24 k-points, bands at 56 k-points): 5 s on 16 vCPUs (AMD EPYC).", "r²SCAN+rVV10 single point with band energies, 3 runs (12 atoms, 24 k-points): from 10 s to 11 s (both of those: bands at 7 k-points) on 4 vCPUs (Intel Xeon), summing to 32 s.", "Together these used 20 vCPU-minutes."]}}